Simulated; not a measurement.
{"step": "H2O2* → OOH* + H*", "covered_by": "acac*, 5 in the cell, or 3.1 a nm²", "abbreviations": {"acac": "acetylacetonate, C5H7O2"}, "face": "Ir(111)", "about": "Part of a network of reactions for the thermal atomic layer deposition of Ir on itself. The slab was cut from the crystal at rev-vdW-DF2's lattice (a = 3.859 Å), and is 11.1 Å thick, with its lowest 67% of atoms held. In rev-vdW-DF2's tests of this slab with Cl, CO and an adatom, a finer k-mesh than the energies' moved an energy of adsorption by up to 0.02 eV (1.0%), a wider cell (where the site was the same) by 0.05 eV (2.3%), and more held layers by 0.06 eV (2.9%), where the percentages are of those energies' mean size.", "method": "Plane-wave PAW DFT in our DFT code. rev-vdW-DF2 made the structures and vibrations, from starts that learned potentials proposed, and r²SCAN+rVV10, optB88-vdW and RPBE are single points on those structures. optB88-vdW is close kin to rev-vdW-DF2, so their agreement shows little. RPBE has no dispersion, so it binds large fragments too weakly, to the slab and to each other. A star marks what is adsorbed. Energies are electronic, with no zero-point energy unless they say so. PET-MAD ran with D3 dispersion. The slab is Ir150, with its lowest 100 atoms held, in a cell of 1.61 nm² by 30 Å, with a dipole correction. Its k-mesh is 2×2 shifted for structures and 3×3 shifted for energies, which are extrapolated from a Gaussian smearing of 0.2 eV. Each energy had a search for lower electronic states. rev-vdW-DF2's also tested for a magnet, and the other methods have spin only where it found one. In a bond or a structure the slab's atoms are marked (s) and the layer's (l), and z is from the slab's highest atom under the layer alone. Atoms count as bonded within 1.22 times the sum of their covalent radii plus 0.1 Å, and hollows of different stacking aren't told apart. Wavenumbers are with the slab held still, so by the reduced mass the stretch of a bond to one of its atoms is too low, by up to about half where that atom is much the lighter. The layer is held still too, so the stretch of a heavy atom's bond to one of its light atoms can be several times too low. The layer's copies are spectators, and whatever the equation names is added to them. Every structure has that same count, which stay whole on the slab but are arranged anew, and its energy is taken against the layer alone, as its own search arranged it, which needn't be the lowest way. What is added can squeeze the spectators into the rest of a small cell, which can cost more than on a wide face at this coverage. Only a metal atom that is added, bare or in a complex, may bond to spectators, and not if one of its ligands is their like. Any other bond to one counts as another species, and so as another step. Whether such a layer would form, or last at a process's temperature, isn't tested here. Each reactant and product is at its lowest found, in a cell of its own with the whole layer.", "the_layer_alone_in_rev-vdW-DF2": {"copies_by_their_bonds": {"C to 1 Ir; O to 1 Ir (×2)": 3, "C to 1 Ir (×2); O to 1 Ir (×2)": 2}}, "search": "The learned potential PET-MAD began 18 scans and 40 guesses with the bonds half made, tried tops in 64 further arrangements of the spectators, and refined the lowest. DFT tried 3 of its lowest paths, and a lower one may exist. Moves between sites, of the spectators too, are taken to be faster than the step.", "known_errors": ["Against 15 barriers of small molecules on Ru, Rh, Ir and NiAl, derived from measurements (three are those of functionals that match molecular beams, one of them RPBE), the mean absolute error was 0.41 eV (46% of the mean size) in rev-vdW-DF2, 0.50 (55%) in r²SCAN+rVV10, 0.35 (39%) in optB88-vdW and 0.16 (18%) in RPBE. On average rev-vdW-DF2 put the 7 from the gas 0.56 eV (77%) too low, the 5 splittings on the surface 0.29 eV (31%) too low and the 3 recombinations 0.28 eV (22%) too high. In rev-vdW-DF2, 29 differences between them of over 0.2 eV (0.87 on average) were 58% off, and 86% had the right sign. So rev-vdW-DF2 missed our pass mark (0.2 eV and 25%, with differences under 50% off and 85% right in sign). RPBE met it. Trends between faces are barely tested. No measured case had a halogen, a precursor or a large ligand, or was on Mo or a silicide.", "That check is of clean faces. Among spectators only two values were checked, water's binding among O on Ru and CO's barrier to burning among O on Rh (with 0.44 of a layer, against the measured 0.5), and the mean absolute error was 0.18 eV (20% of the mean size) in rev-vdW-DF2, 0.33 (37%) in r²SCAN+rVV10, 0.18 (21%) in optB88-vdW and 0.27 (30%) in RPBE. These are too few for a pass.", "A lower arrangement may exist. A fragment that is no step's reactant has seldom had such a start.", "Of 161 random states and tops on covered faces, a search twice as long from another seed found one lower by over 0.1 eV for 29 (18%), by 1.12 eV at most, and only a higher one for 25. It found one for 1 of the 2 that had none.", "In 14 random cases with no spin in the narrower cells, VASP's r²SCAN+rVV10 gave the saddles' heights over their two ends within 0.008 eV of this program's on average (1.0% of their mean size), and 0.04 eV at worst."], "outcome": "The top is a saddle that was converged on DFT's forces, with a negative curvature along its mode. DFT relaxations from its two sides gave the structures before and after it. Those could stop at 0.05 eV/Å, so either may be a shelf and no true minimum.", "top_above_the_reactants_eV": {"covered": {"rev-vdW-DF2": 0.49, "r²SCAN+rVV10": 0.43, "optB88-vdW": 0.54, "RPBE": 1.12, "range": "0.69 eV, 107% of their mean size (0.11 eV without RPBE)"}, "clean": {"rev-vdW-DF2": 0.55, "r²SCAN+rVV10": 0.63, "optB88-vdW": 0.58, "RPBE": 0.63}}, "top_above_the_free_molecule_eV": {"covered": {"rev-vdW-DF2": 0.04, "r²SCAN+rVV10": -0.14, "optB88-vdW": 0.02, "RPBE": 1.17, "range": "1.31 eV, 382% of their mean size (0.18 eV without RPBE)", "signs": "differ"}, "clean": {"rev-vdW-DF2": -0.11, "r²SCAN+rVV10": -0.22, "optB88-vdW": -0.09, "RPBE": 0.55}}, "top_above_the_products_eV": {"covered": {"rev-vdW-DF2": 0.27, "r²SCAN+rVV10": 0.32, "optB88-vdW": 0.36, "RPBE": 0.36, "range": "0.09 eV, 27% of their mean size (0.09 eV without RPBE)"}, "clean": {"rev-vdW-DF2": 0.6, "r²SCAN+rVV10": 0.69, "optB88-vdW": 0.64, "RPBE": 0.62}}, "reaction_energy_eV": {"covered": {"rev-vdW-DF2": 0.22, "r²SCAN+rVV10": 0.11, "optB88-vdW": 0.18, "RPBE": 0.76, "range": "0.65 eV, 205% of their mean size (0.11 eV without RPBE)", "signs": "agree"}, "clean": {"rev-vdW-DF2": -0.04, "r²SCAN+rVV10": -0.06, "optB88-vdW": -0.07, "RPBE": 0.01}}, "rise_of_the_top_from_the_clean_face_eV": {"rev-vdW-DF2": 0.15, "r²SCAN+rVV10": 0.08, "optB88-vdW": 0.11, "RPBE": 0.61, "range": "0.53 eV, 223% of their mean size (0.07 eV without RPBE)", "signs": "agree"}, "rates": {"about": "By transition-state theory, at kT/h over the highest in free energy of the top and the two sides, with no tunnelling, diffusion or count of equivalent paths. Where two fragments meet, a constant is per site, and is to be multiplied by both coverages. The adsorbate's atoms vibrate harmonically on a rigid slab, with imaginary modes and those under 50 cm⁻¹ raised to that, which understates the entropy of what is loosely bound. They leave out the layer's own vibrations and the entropy of its arrangements.", "°C": [200, 300, 400], "forward": {"rev-vdW-DF2_zero_point_change_to_the_top_eV": -0.17, "rev-vdW-DF2_prefactor_over_the_top_at_300_°C_per_s": "2.3e+11", "log10_rate_constant_per_s": {"rev-vdW-DF2": [8.0, 8.6, 9.0], "r²SCAN+rVV10": [8.6, 9.1, 9.4], "optB88-vdW": [7.5, 8.1, 8.6], "RPBE": [1.3, 3.0, 4.3], "range": [7.3, 6.1, 5.1], "range_without_RPBE": [1.1, 1.0, 0.8]}}, "backward": {"rev-vdW-DF2_zero_point_change_to_the_top_eV": -0.05, "rev-vdW-DF2_prefactor_over_the_top_at_300_°C_per_s": "3.8e+12", "log10_rate_constant_per_s": {"rev-vdW-DF2": [10.2, 10.7, 11.0], "r²SCAN+rVV10": [9.7, 10.2, 10.6], "optB88-vdW": [9.3, 9.9, 10.3], "RPBE": [9.3, 9.9, 10.3], "range": [0.9, 0.8, 0.7], "range_without_RPBE": [0.9, 0.8, 0.7]}}, "from_the_gas": {"about": "Of an ideal gas that is trapped at every collision, and then either leaves or takes this step, on 15 sites a nm². It assumes a free way to where the path begins, which may be a ready hole in the layer, so the real chance may be orders of magnitude lower.", "collisions_per_site_and_s_at_10_Pa": [14000.0, 13000.0, 12000.0], "log10_chance_per_collision_if_the_way_in_is_free": {"rev-vdW-DF2": [-3.6, -3.7, -3.7], "r²SCAN+rVV10": [-1.8, -2.1, -2.4], "optB88-vdW": [-3.4, -3.5, -3.6], "RPBE": [-15.6, -13.6, -12.1], "range": [13.8, 11.5, 9.7], "range_without_RPBE": [1.8, 1.6, 1.3]}}}, "in_rev-vdW-DF2": {"apart": {"H2O2*": "it lies clear of the slab", "H*": "H to 1 Ir", "OOH*": "O to 1 Ir"}, "along_the_path": {"before": {"eV_against_the_top_on_the_structures_mesh": -0.29, "parting_O3–H4_Å": 0.99, "bonded": "O to 1 Ir"}, "top": {"eV_against_the_top_on_the_structures_mesh": 0.0, "parting_O3–H4_Å": 1.36, "bonded": "O to 1 Ir; H to 1 Ir"}, "after": {"eV_against_the_top_on_the_structures_mesh": -0.19, "parting_O3–H4_Å": 2.51, "bonded": "O to 1 Ir; H to 1 Ir"}}, "at_the_top": {"bonds_to_the_slab_Å": {"O3–Ir(s)": [2.11], "H4–Ir(s)": [1.74]}, "own_bonds_Å": {"O1–H2": 1.0, "O1–O3": 1.47}, "bader_charge_e": -0.24, "bader_charges_e": {"O1": -0.62, "H2": 0.59, "O3": -0.48, "H4": 0.26}, "work_function_eV": {"the_layer_alone": 3.24, "with_it": 3.35}, "wavenumbers_cm-1": "700i 145 218 251 297 419 633 726 776 1193 1434 3171", "to_the_nearest_spectators_Å": ["H2–O(l) 1.65", "H4–C(l) 2.24", "O1–H(l) 2.30"], "structure_Å": "O1 0.00 0.00 2.99; H2 -0.51 0.81 2.71; O3 1.03 -0.04 1.94; H4 1.45 1.15 1.44; Ir(s) 0.54 -0.26 -0.10; Ir(s) 1.94 2.14 0.09; O(l) -1.05 2.21 2.04; C(l) 3.04 2.61 2.02; H(l) -1.16 -1.46 4.34"}}, "notes": ["H2O2* is bound differently on the clean face (O to 1 Ir), so the two faces' values are of unlike states.", "Some of the clean face's values are from a cell of another width."], "doubts": ["The barrier to getting through the layer from the gas has no estimate here, and may be what limits this step.", "Some of these results are doubtful; see the notes after them."], "notes_on_the_results": {"doubts": ["In rev-vdW-DF2 2 of 4 starts of OOH* didn't stay as they were. The lowest of those became OH* + O*, 1.61 eV below the given state, which may be short-lived.", "In rev-vdW-DF2 4 of 6 starts of OOH* on the clean face didn't stay as they were. The lowest of those became OH* + O*, 2.50 eV below the given state, which may be short-lived."]}, "run_times": ["a search for a fragment's layers with the learned potential PET-MAD (276 atoms): 7,503 s on 16 vCPUs (AMD EPYC).", "anneals by molecular dynamics, and relaxations with a learned potential, and not DFT (220 atoms): 168 s on one shared H100.", "relaxations with a learned potential, and not DFT (220 atoms): 5 s on one shared H100.", "rev-vdW-DF2 relaxation of a slab in our DFT code, 5 runs (220 atoms): 433 to 1,259 s each on 16 vCPUs (AMD EPYC, Intel Xeon).", "a run of our DFT code that needed more memory (220 atoms): 724 s on 32 vCPUs (AMD EPYC).", "rev-vdW-DF2 single point on a slab in our DFT code, with a search for lower electronic states (220 atoms): 925 s on 60 vCPUs (Intel Xeon).", "a search for a fragment's poses with the learned potential PET-MAD (154 atoms): 381 s on 16 vCPUs (AMD EPYC).", "a search for a step's saddles with the learned potential PET-MAD, 2 runs (154 to 224 atoms): 3,371 to 5,491 s each on 16 vCPUs (Intel Xeon).", "a search for a fragment's poses among spectators with the learned potential PET-MAD (224 atoms): 1,708 s on 16 vCPUs (Intel Xeon).", "rev-vdW-DF2 search for a saddle and its ends in our DFT code, with the learned potential PET-MAD choosing the steps (224 atoms): 5,003 s on 16 vCPUs (AMD EPYC).", "rev-vdW-DF2 single point on a slab in our DFT code, with a search for lower electronic states, 2 runs (220 to 224 atoms): 880 to 3,268 s each on 32 vCPUs (AMD EPYC, Intel Xeon).", "r²SCAN+rVV10 single point on a slab in our DFT code, with a search for lower electronic states, 2 runs (220 to 224 atoms): 455 to 532 s each on 32 vCPUs (AMD EPYC).", "optB88-vdW single point on a slab in our DFT code, with a search for lower electronic states, 2 runs (220 to 224 atoms): 176 to 193 s each on 32 vCPUs (AMD EPYC, Intel Xeon).", "RPBE single point on a slab in our DFT code, with a search for lower electronic states, 2 runs (220 to 224 atoms): 128 to 238 s each on 32 vCPUs (AMD EPYC, Intel Xeon).", "rev-vdW-DF2 single point on a slab in our DFT code, with a search for lower electronic states (220 atoms): 176 s on 16 vCPUs (AMD EPYC).", "rev-vdW-DF2 force constants of an adsorbate by finite differences in our DFT code (224 atoms): 3,698 s on 16 vCPUs (Intel Xeon)."]}